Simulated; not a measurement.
{"material": "amorphous Al₀.₇Nd₀.₃O₁.₅ on monolayer WS₂", "family": "amorphous insulators on monolayer channels", "design": {"channel": "WS2", "host": "Al", "guest": "Nd", "share": 0.3, "nitrogen": 0}, "what": "one periodic stack of amorphous Al₀.₇Nd₀.₃O₁.₅ and monolayer WS₂, with two interfaces", "formula": "Al35Nd15W12H8O79S24", "method": "A stack is periodic, with one perfect trigonal prismatic sheet of 12 formula units between the two faces of a film of the insulator. The film was melted and quenched alone by the learned potential PET-MAD, with every mass set to 25 u, and four hydrogens on each face, which extra anions balance (two H₂O in an oxide). Restraints kept it within 21 Å, the anions apart, and each hydrogen on an anion near its face. That potential, with D3's dispersion, laid the sheet on the film and set the stack's height. Then r²SCAN+rVV10 relaxed its atoms for up to about eight steps at Γ, and r²SCAN at one other k-point lined up the sheet and the film's middle by the potentials at their atoms. The insulator's edges are medians over 6 cells of the glass alone, which PET-MAD quenched and r²SCAN relaxed. They are from PBE0 with 1/ε∞ of exact exchange, in one snapshot of PET-MAD's zero-point and 300 K vibrations. The sheet is cut from the 2H crystal, as r²SCAN+rVV10 relaxes that. Its edges are the free sheet's in HSE06, each moved as spin–orbit coupling moves r²SCAN's. The code is our DFT code, but for the crystal, the spin–orbit shifts and the glass's ε∞, which are VASP's.", "check_against_measurements": {"summary": "This method failed its check, against 20 barriers for holes by photoemission on MoS₂ and WS₂ of one or more layers. A change of insulator was 1.31 eV off (root mean square), where 0.5 was allowed and predicting no change gives 1.28. The values were 1.0 eV off, and the worst, one each of TiO₂ and ZnO, 2.5 eV. Three changes of channel on silica were 0.95 eV off, against 0.57. Six conduction edges by internal photoemission were from 0.4 eV too low to 1.4 eV too high. These figures are from before hydrogen was tethered to the anions in the melt. The channel's gap, which the barrier for electrons subtracts, is unchecked, as are the density, the permittivity and the bonds.", "properties": {}}, "known_limit": "Where our DFT code holds a lanthanide's 4f shell in the core, it uses pslibrary's PAW files with an added f projector. That projector was set by agreement with VASP, so a repeat in VASP isn't wholly independent.", "caveats": ["The barriers rest on the dipoles of the film's faces, which the potential and the assumed amount of hydrogen set, and the standard errors leave that out. The potential feels no long-range field, and nothing keeps a film unpolarised. So a stack's barriers are for the film's middle, between faces whose own can differ by 2 eV. An insulator that is grown on a sheet may meet it quite differently, and its screening of the sheet's gap isn't included.", "A stack has a gap if r²SCAN gives it over 0.3 eV at its one k-point. The others are averaged in, and the mean is unsound if they are the majority.", "The learned potential treated Nd as La. DFT has Nd with its 4f shell in the core, so the edges leave out any 4f levels.", "By our own rule, a cell is partly crystallised if its cations' strongest Bragg peak is over half a perfect crystal's. Glassy ones have 0.15 to 0.4 of it, and some lie between.", "The hybrid's gaps of these glasses can miss those of real films by about 2 eV either way. Silica's is 9.9 eV against a measured 8.9 (Afanas'ev and Stesmans, 2000).", "The quick quench leaves defects in some films, such as molecules of water, or silicon with under four anions."], "against_photoemission": "This very pair wasn't compared. In the check's Al₂O₃ on monolayer WS₂, the barrier for holes is 0.32 eV above one group's measured value. This design may miss by another amount.", "this_stack": {"electron_barrier_ev": 2.249, "hole_barrier_ev": 1.991, "r2scan_gap_at_one_k_point_ev": 2.15}, "mean_of_all_stacks": {"electron_barrier_ev": 2.487, "hole_barrier_ev": 1.757, "percent_with_a_gap": 100.0}, "partly_crystallised": false, "strongest_bragg_peak_of_the_cations": 0.212, "closest_pair_across_without_hydrogen": {"atoms": "S–O", "angstrom": 2.98}, "hydrogens_on_no_anion": 0, "oxygens_with_two_or_more_hydrogens": 0, "quench_ps": 14.7, "structure_from_learned_potential": {"lattice_angstrom": [[10.97, 0.0, 0.0], [-5.485, 9.5, 0.0], [0.0, 0.0, 25.693]], "sites_fractional": [["W", 0.1638, 0.6539, 0.0489], ["S", 0.8318, 0.3203, 0.9883], ["S", 0.8312, 0.3215, 0.1089], ["W", 0.3306, 0.9876, 0.0489], ["S", 0.9983, 0.6538, 0.9874], ["S", 0.9974, 0.6548, 0.1092], ["W", 0.1648, 0.1531, 0.0495], ["S", 0.8304, 0.8208, 0.9865], ["S", 0.8302, 0.8203, 0.1085], ["W", 0.3317, 0.4878, 0.0492], ["S", 0.9983, 0.1544, 0.9889], ["S", 0.9961, 0.1531, 0.1095], ["W", 0.4979, 0.8196, 0.0478], ["S", 0.165, 0.4887, 0.9888], ["S", 0.1644, 0.4877, 0.1098], ["W", 0.4997, 0.3198, 0.0502], ["S", 0.165, 0.9886, 0.9879], ["S", 0.1633, 0.9864, 0.1097], ["W", 0.6637, 0.6532, 0.0479], ["S", 0.3348, 0.3201, 0.9901], ["S", 0.3312, 0.3208, 0.1104], ["W", 0.8294, 0.9861, 0.0481], ["S", 0.4959, 0.652, 0.9873], ["S", 0.4985, 0.6545, 0.1092], ["W", 0.6638, 0.1526, 0.0487], ["S", 0.3302, 0.8202, 0.988], ["S", 0.332, 0.8212, 0.1086], ["W", 0.8309, 0.4879, 0.0485], ["S", 0.497, 0.1535, 0.9886], ["S", 0.4988, 0.1524, 0.1103], ["W", 0.9974, 0.8207, 0.048], ["S", 0.6627, 0.4849, 0.9877], ["S", 0.6659, 0.489, 0.1097], ["W", 0.9985, 0.3215, 0.049], ["S", 0.6639, 0.9876, 0.9872], ["S", 0.663, 0.9848, 0.1086], ["Nd", 0.0738, 0.2657, 0.6035], ["Al", 0.3255, 0.6513, 0.62], ["O", 0.2698, 0.9816, 0.5783], ["Al", 0.828, 0.3383, 0.5204], ["Nd", 0.2448, 0.5178, 0.7406], ["O", 0.62, 0.7669, 0.2358], ["Nd", 0.4719, 0.9861, 0.3674], ["Nd", 0.5231, 0.2107, 0.7179], ["O", 0.9212, 0.253, 0.8588], ["Al", 0.8535, 0.7802, 0.3494], ["O", 0.4312, 0.3037, 0.6571], ["Al", 0.0966, 0.9325, 0.4277], ["Nd", 0.8332, 0.8784, 0.8304], ["Al", 0.3396, 0.2221, 0.4506], ["O", 0.8518, 0.4178, 0.7984], ["Al", 0.7562, 0.4666, 0.3086], ["O", 0.4239, 0.3997, 0.4233], ["O", 0.4154, 0.8375, 0.7848], ["O", 0.6184, 0.4941, 0.5764], ["O", 0.8096, 0.9402, 0.4905], ["O", 0.8727, 0.4993, 0.362], ["O", 0.6685, 0.7884, 0.574], ["O", 0.4561, 0.1618, 0.434], ["Al", 0.968, 0.689, 0.5156], ["Al", 0.3668, 0.6035, 0.3499], ["O", 0.0762, 0.9909, 0.8157], ["O", 0.6385, 0.0902, 0.3037], ["O", 0.3286, 0.9575, 0.7128], ["O", 0.8755, 0.0505, 0.7556], ["O", 0.3827, 0.7587, 0.3277], ["O", 0.4973, 0.5698, 0.3307], ["Al", 0.436, 0.8768, 0.7177], ["O", 0.3617, 0.8666, 0.482], ["O", 0.6889, 0.4521, 0.7341], ["O", 0.1009, 0.7041, 0.563], ["Nd", 0.1178, 0.824, 0.6558], ["O", 0.6486, 0.2689, 0.8799], ["O", 0.7851, 0.378, 0.2608], ["Al", 0.8131, 0.5256, 0.4222], ["Al", 0.8565, 0.4664, 0.7235], ["O", 0.3253, 0.6801, 0.2164], ["O", 0.3012, 0.2005, 0.5184], ["O", 0.3128, 0.2937, 0.3141], ["O", 0.14, 0.5246, 0.8259], ["Al", 0.7619, 0.1128, 0.742], ["Al", 0.8506, 0.8637, 0.5497], ["O", 0.6038, 0.1786, 0.635], ["Al", 0.7738, 0.591, 0.6159], ["Nd", 0.4952, 0.2413, 0.5753], ["Al", 0.2532, 0.6695, 0.2762], ["O", 0.8102, 0.2791, 0.7069], ["O", 0.6576, 0.9013, 0.8562], ["O", 0.7484, 0.6358, 0.4032], ["O", 0.4588, 0.5101, 0.7321], ["O", 0.364, 0.1738, 0.7871], ["O", 0.8874, 0.326, 0.5918], ["Nd", 0.5754, 0.8992, 0.5097], ["O", 0.0719, 0.2282, 0.2461], ["O", 0.6659, 0.1227, 0.7972], ["O", 0.0275, 0.7063, 0.848], ["O", 0.1361, 0.7203, 0.2965], ["O", 0.7579, 0.6288, 0.2996], ["O", 0.9785, 0.6244, 0.4535], ["O", 0.4356, 0.9917, 0.8674], ["O", 0.169, 0.8556, 0.3867], ["O", 0.1688, 0.1165, 0.4275], ["O", 0.3195, 0.0348, 0.3121], ["O", 0.6173, 0.9826, 0.7061], ["Al", 0.4114, 0.2067, 0.2886], ["Al", 0.641, 0.6931, 0.2916], ["O", 0.8257, 0.7221, 0.5053], ["O", 0.5845, 0.7285, 0.4452], ["O", 0.1449, 0.3198, 0.6867], ["Al", 0.6187, 0.1934, 0.4569], ["O", 0.7471, 0.7467, 0.7586], ["Nd", 0.1124, 0.6166, 0.3896], ["Al", 0.5472, 0.9488, 0.8291], ["Al", 0.0999, 0.3558, 0.8482], ["O", 0.0189, 0.0307, 0.5629], ["Al", 0.6289, 0.5653, 0.7617], ["O", 0.9501, 0.3004, 0.4904], ["Al", 0.4625, 0.4061, 0.3558], ["O", 0.7411, 0.1343, 0.2108], ["O", 0.8973, 0.7697, 0.6014], ["O", 0.4205, 0.5477, 0.5187], ["O", 0.2025, 0.3412, 0.898], ["Al", 0.6553, 0.2068, 0.2497], ["Al", 0.4348, 0.5606, 0.4529], ["Nd", 0.2406, 0.9278, 0.8067], ["O", 0.002, 0.8888, 0.3112], ["Nd", 0.4042, 0.334, 0.8524], ["Nd", 0.9369, 0.1382, 0.4339], ["Al", 0.7653, 0.775, 0.4497], ["Nd", 0.1287, 0.1429, 0.7431], ["Al", 0.9899, 0.5206, 0.5968], ["O", 0.3041, 0.5632, 0.4126], ["Nd", 0.7866, 0.8693, 0.678], ["O", 0.3846, 0.7938, 0.5783], ["Al", 0.1529, 0.8823, 0.3176], ["O", 0.6705, 0.6154, 0.6637], ["O", 0.0337, 0.6122, 0.7413], ["Al", 0.5431, 0.6037, 0.568], ["Nd", 0.8254, 0.0512, 0.2836], ["Al", 0.7724, 0.2036, 0.6399], ["O", 0.0051, 0.213, 0.3454], ["O", 0.1459, 0.5229, 0.6158], ["O", 0.4977, 0.2019, 0.2344], ["O", 0.649, 0.1798, 0.5246], ["O", 0.7348, 0.8421, 0.3318], ["O", 0.4186, 0.5563, 0.6216], ["O", 0.1034, 0.8857, 0.4941], ["O", 0.2161, 0.4992, 0.3081], ["O", 0.3477, 0.7199, 0.6834], ["Al", 0.1669, 0.0299, 0.5382], ["Al", 0.7792, 0.2685, 0.8389], ["Al", 0.1535, 0.3079, 0.3057], ["O", 0.8926, 0.5445, 0.6509], ["O", 0.9217, 0.8861, 0.4101], ["O", 0.867, 0.5104, 0.5469], ["Al", 0.2743, 0.838, 0.5416], ["O", 0.2049, 0.3332, 0.8002], ["O", 0.0299, 0.9416, 0.6897], ["Al", 0.4895, 0.4841, 0.667], ["O", 0.8534, 0.1003, 0.6392], ["O", 0.6625, 0.0753, 0.4278], ["O", 0.58, 0.5207, 0.8272], ["O", 0.7397, 0.3728, 0.4591], ["O", 0.566, 0.3426, 0.3298], ["Al", 0.0138, 0.5673, 0.8087], ["H", 0.3156, 0.7319, 0.188], ["H", 0.114, 0.2502, 0.2122], ["H", 0.8056, 0.1998, 0.1856], ["H", 0.5294, 0.7418, 0.2209], ["H", 0.1491, 0.288, 0.9278], ["H", 0.6814, 0.3156, 0.9129], ["H", 0.4929, 0.08, 0.8858], ["H", 0.0268, 0.6929, 0.8852]]}, "structure_after_r2scan": {"lattice_angstrom": [[10.97, 0.0, 0.0], [-5.485, 9.5, 0.0], [0.0, 0.0, 25.693]], "sites_fractional": [["W", 0.2036, 0.6648, 0.0501], ["S", 0.8706, 0.3311, 0.9885], ["S", 0.8705, 0.3306, 0.1106], ["W", 0.3705, 0.9981, 0.0495], ["S", 0.0372, 0.664, 0.9886], ["S", 0.0367, 0.6651, 0.1109], ["W", 0.2045, 0.1641, 0.0493], ["S", 0.8703, 0.8304, 0.9875], ["S", 0.8694, 0.8307, 0.11], ["W", 0.3706, 0.4978, 0.049], ["S", 0.0375, 0.1647, 0.9885], ["S", 0.0367, 0.1634, 0.1101], ["W", 0.5374, 0.8305, 0.0484], ["S", 0.2035, 0.5004, 0.9891], ["S", 0.2043, 0.4973, 0.1107], ["W", 0.538, 0.3305, 0.05], ["S", 0.2043, 0.9978, 0.988], ["S", 0.2035, 0.9975, 0.1106], ["W", 0.7032, 0.6638, 0.0488], ["S", 0.373, 0.3306, 0.9884], ["S", 0.3707, 0.3312, 0.1106], ["W", 0.8695, 0.9968, 0.0486], ["S", 0.5365, 0.6634, 0.9872], ["S", 0.5369, 0.6641, 0.1096], ["W", 0.7038, 0.1633, 0.0492], ["S", 0.3693, 0.8308, 0.9882], ["S", 0.3725, 0.8324, 0.1101], ["W", 0.8703, 0.4976, 0.0498], ["S", 0.5368, 0.1637, 0.9887], ["S", 0.5379, 0.1638, 0.1109], ["W", 0.037, 0.8313, 0.0492], ["S", 0.7039, 0.4964, 0.9884], ["S", 0.7038, 0.4985, 0.1108], ["W", 0.0374, 0.3317, 0.0495], ["S", 0.7034, 0.9977, 0.9873], ["S", 0.7034, 0.9954, 0.1096], ["Nd", 0.0481, 0.2496, 0.6012], ["Al", 0.3218, 0.6481, 0.619], ["O", 0.2532, 0.9719, 0.5785], ["Al", 0.8103, 0.3386, 0.521], ["Nd", 0.2437, 0.4948, 0.7287], ["O", 0.5523, 0.6815, 0.2294], ["Nd", 0.4433, 0.9764, 0.3754], ["Nd", 0.5261, 0.208, 0.7166], ["O", 0.9324, 0.2684, 0.8552], ["Al", 0.8346, 0.7762, 0.3452], ["O", 0.4317, 0.2993, 0.6587], ["Al", 0.07, 0.9305, 0.4293], ["Nd", 0.8335, 0.8904, 0.8205], ["Al", 0.3186, 0.2187, 0.4552], ["O", 0.8635, 0.4306, 0.7928], ["Al", 0.7418, 0.4601, 0.313], ["O", 0.4052, 0.3984, 0.4293], ["O", 0.4182, 0.8514, 0.7864], ["O", 0.5976, 0.4792, 0.5734], ["O", 0.7906, 0.9355, 0.4889], ["O", 0.8607, 0.4975, 0.3661], ["O", 0.6671, 0.7926, 0.5769], ["O", 0.4343, 0.1572, 0.4378], ["Al", 0.9487, 0.693, 0.5209], ["Al", 0.3517, 0.6033, 0.3541], ["O", 0.0742, 0.9839, 0.8117], ["O", 0.6146, 0.0848, 0.3115], ["O", 0.3162, 0.949, 0.7125], ["O", 0.8774, 0.0508, 0.7512], ["O", 0.3604, 0.756, 0.3325], ["O", 0.4819, 0.5673, 0.3365], ["Al", 0.4277, 0.871, 0.7182], ["O", 0.344, 0.8589, 0.4806], ["O", 0.683, 0.4502, 0.7315], ["O", 0.0941, 0.6913, 0.5616], ["Nd", 0.1075, 0.8054, 0.6577], ["O", 0.6633, 0.2864, 0.8762], ["O", 0.7677, 0.3658, 0.2666], ["Al", 0.798, 0.5272, 0.4255], ["Al", 0.8537, 0.4715, 0.7199], ["O", 0.284, 0.6643, 0.2191], ["O", 0.2827, 0.1973, 0.5233], ["O", 0.2955, 0.2894, 0.3208], ["O", 0.1513, 0.5205, 0.8095], ["Al", 0.7613, 0.1121, 0.738], ["Al", 0.8373, 0.8601, 0.5453], ["O", 0.5891, 0.1668, 0.6351], ["Al", 0.7711, 0.5772, 0.6066], ["Nd", 0.474, 0.2279, 0.5782], ["Al", 0.2279, 0.6603, 0.2816], ["O", 0.8034, 0.2786, 0.7038], ["O", 0.6663, 0.9179, 0.8563], ["O", 0.731, 0.6323, 0.4007], ["O", 0.4627, 0.5117, 0.7284], ["O", 0.3605, 0.171, 0.7812], ["O", 0.8777, 0.3236, 0.5911], ["Nd", 0.5544, 0.88, 0.508], ["O", 0.0484, 0.2208, 0.2537], ["O", 0.6735, 0.1334, 0.7942], ["O", 0.0632, 0.7111, 0.8448], ["O", 0.1132, 0.7119, 0.3034], ["O", 0.7409, 0.6188, 0.2988], ["O", 0.9611, 0.6222, 0.4586], ["O", 0.4461, 0.0143, 0.866], ["O", 0.1501, 0.856, 0.391], ["O", 0.145, 0.1155, 0.4329], ["O", 0.3049, 0.0306, 0.3178], ["O", 0.6104, 0.9767, 0.7066], ["Al", 0.3951, 0.203, 0.2947], ["Al", 0.6151, 0.6719, 0.2887], ["O", 0.7948, 0.7102, 0.5008], ["O", 0.5643, 0.7296, 0.4392], ["O", 0.1383, 0.2952, 0.6815], ["Al", 0.5991, 0.1897, 0.4601], ["O", 0.7399, 0.7441, 0.7539], ["Nd", 0.0966, 0.62, 0.395], ["Al", 0.5546, 0.9632, 0.8289], ["Al", 0.1083, 0.3589, 0.8399], ["O", 0.9996, 0.0291, 0.5624], ["Al", 0.6267, 0.5633, 0.7614], ["O", 0.9366, 0.3035, 0.4924], ["Al", 0.4489, 0.4052, 0.3617], ["O", 0.7209, 0.1249, 0.2174], ["O", 0.9008, 0.7561, 0.5869], ["O", 0.424, 0.5842, 0.5208], ["O", 0.2166, 0.3602, 0.8918], ["Al", 0.6322, 0.1965, 0.2564], ["Al", 0.4172, 0.5633, 0.4549], ["Nd", 0.2518, 0.9344, 0.806], ["O", 0.9884, 0.886, 0.3107], ["Nd", 0.3918, 0.329, 0.8441], ["Nd", 0.9222, 0.1383, 0.4391], ["Al", 0.7433, 0.7702, 0.4457], ["Nd", 0.1297, 0.1256, 0.7374], ["Al", 0.9885, 0.5168, 0.5956], ["O", 0.2813, 0.5597, 0.4163], ["Nd", 0.7795, 0.8643, 0.6738], ["O", 0.3791, 0.7939, 0.5787], ["Al", 0.1368, 0.8787, 0.3213], ["O", 0.6783, 0.6171, 0.6552], ["O", 0.0325, 0.6285, 0.7346], ["Al", 0.5426, 0.607, 0.5696], ["Nd", 0.8092, 0.0631, 0.2934], ["Al", 0.7594, 0.1994, 0.6376], ["O", 0.9873, 0.2116, 0.3522], ["O", 0.142, 0.514, 0.6166], ["O", 0.4781, 0.1966, 0.2394], ["O", 0.6323, 0.1823, 0.5277], ["O", 0.716, 0.8347, 0.3211], ["O", 0.4181, 0.556, 0.6233], ["O", 0.0747, 0.8829, 0.4958], ["O", 0.1999, 0.4944, 0.3126], ["O", 0.338, 0.7134, 0.6836], ["Al", 0.1486, 0.0234, 0.541], ["Al", 0.7899, 0.2821, 0.8341], ["Al", 0.137, 0.304, 0.3121], ["O", 0.892, 0.5444, 0.6493], ["O", 0.8982, 0.8858, 0.4067], ["O", 0.8478, 0.5073, 0.5511], ["Al", 0.2638, 0.8309, 0.542], ["O", 0.2051, 0.3197, 0.7939], ["O", 0.0147, 0.9293, 0.6831], ["Al", 0.4996, 0.4828, 0.6643], ["O", 0.8356, 0.0927, 0.638], ["O", 0.6381, 0.0658, 0.4328], ["O", 0.5786, 0.5193, 0.8262], ["O", 0.7221, 0.3697, 0.4605], ["O", 0.5498, 0.3395, 0.3348], ["Al", 0.0313, 0.5765, 0.7997], ["H", 0.2983, 0.7385, 0.1956], ["H", 0.087, 0.2401, 0.2192], ["H", 0.7896, 0.197, 0.1951], ["H", 0.4614, 0.6725, 0.2225], ["H", 0.1703, 0.3205, 0.9243], ["H", 0.698, 0.3625, 0.9009], ["H", 0.5071, 0.1054, 0.8823], ["H", 0.0638, 0.6914, 0.8813]]}, "definitions": "The barrier for holes is the channel's valence edge less the insulator's, and that for electrons is the insulator's conduction edge less the channel's. By our own rule, the glass's valence edge passes over one filled level for every 20 anions, which in oxides usually puts it 0.2 to 0.7 eV under the highest, and with nitrogen can put it further. Its conduction edge passes over up to as many empty levels that are spread over fewer than ten atoms.", "run_times": ["r²SCAN and HSE06 on the channel in our DFT code, 2 runs (3 to 12 atoms): 22 to 28 s each on 16 vCPUs (AMD EPYC, Intel Xeon).", "melt, quench and vibrations of the glass with PET-MAD, 6 runs (115 atoms): 969 to 2,540 s each on 4 vCPUs (AMD EPYC, Intel Xeon).", "r²SCAN relaxation of the glass in our DFT code, 6 runs (115 atoms): 91 to 423 s each on 16 vCPUs (AMD EPYC, Intel Xeon).", "levels of the glass in our DFT code, once with HSE06 and twice with dielectric-dependent PBE0, 6 runs (115 atoms): 174 to 506 s each on 16 vCPUs (AMD EPYC, Intel Xeon).", "melt and quench of the film with PET-MAD, 16 runs (137 atoms): 819 to 2,213 s each on 4 vCPUs (AMD EPYC, Intel Xeon).", "relaxation of the sheet on the film with PET-MAD and D3, 16 runs (173 atoms): 257 to 993 s each on 4 vCPUs (AMD EPYC, Intel Xeon).", "r²SCAN+rVV10 relaxation of the stack in our DFT code, 16 runs (173 atoms): 75 to 126 s each on 16 vCPUs (AMD EPYC, Intel Xeon)."]}